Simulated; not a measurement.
{"formula": "Hf2NbC3", "space_group": "P-3m1", "property": "surface energy and work function", "of": {"face": "(1 0 -1 1)", "terminations": ["Hf, with C at 0.43 Å and Hf at 0.87 Å beneath it as cut", "C, with Nb at 0.46 Å beneath it as cut"]}, "method": {"name": "r²SCAN on a slab", "program": "dft", "known_error": "In our r²SCAN tests, work functions were 0.2 eV too low on average and up to 0.7 (37 faces of 16 crystals), and five elements' mean surface energies within 21% of measurement; compounds' are untested."}, "notes": ["The surface stress is rough: in our test on one face of a metal, it went from 0.8 to 1.9 N/m with the mesh and the thickness.", "The cut breaks 22.0 Hf–Hf (3.24 to 3.27 Å), 18.3 Hf–C (2.30 to 2.31 Å), 11.0 Hf–Nb (3.23 Å), 7.3 Nb–C (2.26 Å) and 7.3 Nb–Nb (3.24 Å) bonds per nm², for the two new faces together.", "The slab's two sides differ, so its energy and stress are their means, and any pair of numbers is in the order of the terminations.", "The slab is bare and stoichiometric. A learned potential (PET-OMat) chose its cut and starting positions, from which r²SCAN relaxed it, with its middle held. A reconstruction may have been missed, and no other thickness was tried.", "The values leave out spin–orbit coupling."], "structure": {"cell": {"a": 3.24, "c": 7.945}, "sites": [["Hf", "2d", "1/3", "2/3", 0.3312], ["Nb", "1a", 0, 0, 0], ["C", "1b", 0, 0, 0.5], ["C", "2d", "1/3", "2/3", 0.8394]], "relaxed_in": "r²SCAN", "starting_structure": "a calculated one from the Open Quantum Materials Database", "slab": {"atoms": 30, "thickness_A": 13.2, "surface_cell": {"a": 3.24, "b": 8.58, "gamma": 79.1}}}, "values": {"mean_surface_energy_J_per_m2": 2.84, "work_function_eV": [3.13, 4.75], "mean_tensile_surface_stress_averaged_over_directions_N_per_m": 1.3, "outer_atoms_move_out_from_slab_middle_A": [{"Hf": -0.15}, {"C": -0.17}]}, "ground_state": {"method": "r²SCAN", "program": "dft", "energy_above_hull_meV_per_atom": 0, "magnetic_order": "none"}, "notes_on_the_results": {"notes": ["Another cut of this face gives 2.59 J/m²."]}, "run_times": {"this_property": ["The learned potential PET-OMat, first guess at the structure, which DFT may not use (6 atoms): 8 s on 4 vCPUs (Intel Xeon).", "The learned potential PET-OMat, screening and relaxations of candidate slabs, 3 runs (at most 112 atoms): from 40 s (1 face) to 2.4 min (14 faces) on 16 vCPUs (AMD EPYC), summing to 3.9 min.", "r²SCAN relaxation in a fixed cell (30 atoms, 48 k-points, cell with vacuum, 6 steps): 1.7 min on 4 vCPUs (Intel Xeon 6975P-C).", "r²SCAN single point (30 atoms, 102 k-points, cell with vacuum): 4 s on one H100 GPU.", "r²SCAN single point (6 atoms, 2,958 k-points): 2.1 min on 4 vCPUs (Intel Xeon).", "r²SCAN relaxation in a fixed cell, 3 runs (cell with vacuum): from 27 s (24 atoms, 84 k-points, 5 steps) to 1.9 min (30 atoms, 60 k-points, 6 steps) on 16 vCPUs (AMD EPYC), summing to 3.9 min.", "r²SCAN single point, 5 runs: from 29 s (24 atoms, 170 k-points, cell with vacuum) to 1.9 min (60 atoms, 63 k-points, cell with vacuum) on 16 vCPUs (AMD EPYC), summing to 5.2 min.", "r²SCAN single point (6 atoms, 2,975 k-points): 74 s on 4 vCPUs (AMD EPYC).", "Together these used 3.8 vCPU-hours and 4 s of an H100.", "These runs were for 4 cuts of its faces together."]}}